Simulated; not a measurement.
{"formula": "Tl3RhF7", "space_group": "P1", "property": "refractive index and optical absorption", "method": {"name": "r²SCAN+rVV10 by independent particles, moved to HSE06's gap, without excitons, local fields, phonons or spin–orbit coupling", "program": "dft", "known_error": "We have no test on magnets, and in our tests on 54 other crystals with direct gaps over 1.2 eV, it missed the refractive index measured below the gap by 3% on average."}, "notes": ["Spin–orbit coupling, which is left out, may change the gap and this spectrum.", "The onsets share the error of HSE06's gap. In our one test on a magnet of a 4d or 5d metal HSE06's gap was about 2 eV wider than the measured one, and in 44 magnetic insulators of 3d metals it missed by 0.7 eV on average.", "The remaining notes are on the crystal's structure and ground state.", "Without a U, the gap in r²SCAN+rVV10 of a compound with moments on an open d shell can be several times too narrow.", "The magnetic orders were compared without spin–orbit coupling, which is strong on Rh, and can change which is lowest.", "r²SCAN+rVV10 can choose the wrong magnetic order, or give one to a crystal that really has none."], "caution": "Some of these results are doubtful; see the notes after them.", "structure": {"cell": {"a": 5.276, "b": 6.33, "c": 6.358, "alpha": 106.94, "beta": 110.2, "gamma": 92.04}, "sites": [["Tl", "1a", 0, 0, 0], ["Tl", "1a", 0.2925, 0.7616, 0.4608], ["Tl", "1a", 0.5857, 0.5566, 0.0455], ["Rh", "1a", 0.7957, 0.2845, 0.5563], ["F", "1a", 0.0396, 0.3743, 0.4267], ["F", "1a", 0.0842, 0.3443, 0.8609], ["F", "1a", 0.3388, 0.8127, 0.8509], ["F", "1a", 0.5045, 0.2297, 0.261], ["F", "1a", 0.5533, 0.1902, 0.6886], ["F", "1a", 0.7238, 0.5918, 0.661], ["F", "1a", 0.8613, 0.9747, 0.4621]], "relaxed_in": "r²SCAN+rVV10", "starting_structure": "a calculated one from the Alexandria database"}, "values": {"refractive_index_at_long_wavelengths": 2.5, "electronic_permittivity": 6.27, "refractive_index_at_589_nm": 1.67, "refractive_index_at_589_nm_by_polarisation": {"at 27° from c": 1.34, "at 39° from b": 1.75, "at 20° from a": 1.87}, "birefringence_at_long_wavelengths": 0.486, "birefringence_at_589_nm": 0.526, "abbe_number": null, "onset_of_direct_absorption_at_1_per_μm_eV": 0.85, "onset_above_band_gap_eV": 0.03, "onset_of_direct_absorption_at_10_per_μm_eV": 0.9, "direct_absorption_at_589_nm_per_μm": 3.3, "efficiency_of_an_ideal_solar_cell_0.5_μm_thick_by_direct_absorption_percent": 24.7}, "ground_state": {"method": "r²SCAN+rVV10", "program": "dft", "energy_above_hull_meV_per_atom": 56, "magnetic_order": "antiferromagnetic", "kind_of_order_is_decided_in_this_method": false}, "notes_on_the_results": {"notes": ["Every transition is moved up by 0.63 eV, which makes the least direct gap 0.85 eV, as in HSE06. The band gap in HSE06 is 0.82 eV, and without phonons nothing is absorbed between the two.", "The transition across r²SCAN+rVV10's least direct gap is weak: its Kane energy 2|p|²/m is 0.05 eV, as a mean over polarisations. No transition at that point up to 3.0 eV higher has a mean Kane energy of 1 eV. But absorption is strong just above that gap, so the transition across the least direct gap doesn't describe the edge.", "The polarisations' onsets lie close together: their spread, from where one reaches 1 per μm to where all do, is 0.01 eV.", "Up to 8 eV, the mean ε₂, smoothed by 0.1 eV, has peaks of 7.9 at 1.0 eV, 1.9 at 4.3 eV and 5.4 at 6.8 eV.", "Light of 589 nm lies above the direct gap, so the index there is the real part of a complex one, which we haven't tested and which can change fast with the wavelength. The mean index rises by 0.1902 from 656 to 486 nm, for an Abbe number of 3.5, which doesn't count, since the crystal absorbs at or near those wavelengths.", "Sunlight (AM1.5G) offers 53.2 mA/cm² above the band gap of 0.82 eV, of which a film 500 nm thick on a mirror, with no reflection at its front, absorbs 50.0. With only the radiative loss of a perfect absorber with that gap, a film's efficiency would be 24.7%. That is as uncertain as the absorption near the edge.", "The shift exceeds the gap that it corrects, so the strength of the absorption near the edge is uncertain. Where that absorption is strong, the index is uncertain too, even at long wavelengths. In a magnet one shift for all transitions is crude, and those within an ion's own shell, which colour many such crystals, are missing. With Tl, spin–orbit coupling could lower the edge by anything from almost nothing to about 1.2 eV, and no value from this spectrum is corrected for that. If p, d or f levels of Tl form a band edge, spin–orbit coupling mixes them, which can brighten a weak or forbidden transition, though not one that parity forbids.", "The remaining notes are on the crystal's structure and ground state.", "The crystal's relaxation began in space group Cm with 11 atoms in the primitive cell, and didn't keep that symmetry.", "The magnetic order is undecided, since the lowest states are too close to rank with confidence."]}, "run_times": {"this_property": ["HSE06 single point with band energies, 4 runs (22 atoms, 18 k-points, spin-polarised): from 1.8 min (bands at 8 k-points) to 3.0 min (bands at 15 k-points) on 16 vCPUs, summing to 9.3 min.", "PBEsol+U single point, 5 runs (22 atoms, 8 k-points, spin-polarised): 11 to 19 s each on 4 vCPUs (AMD EPYC), summing to 77 s.", "PBEsol+U search for the lowest filling of the orbitals (22 atoms, 8 k-points, spin-polarised, light settings): 1.8 min on 4 vCPUs (AMD EPYC).", "r²SCAN+rVV10 single point with independent-particle optics (22 atoms, 240 k-points, 191 bands, k·p interpolation between the k-points, spin-polarised): 6.7 min on 16 vCPUs (AMD EPYC).", "r²SCAN+rVV10 single point with independent-particle optics (22 atoms, 240 k-points, 1 k-point for the optics, 37 empty bands, spin-polarised): 6.1 min on 16 vCPUs (AMD EPYC).", "Together these used 6.1 vCPU-hours."]}}